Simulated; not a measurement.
{"formula": "SrGeO3", "space_group": "P-1", "property": "point defect", "of": {"defect": "N on O's site", "site": ["O", "2i", 0.3148, 0.6288, 0.6745]}, "method": {"name": "r²SCAN supercell at one k-point, searched from several starting structures in PBEsol, relaxed in VASP, given its energies by single points in our DFT code, corrected for its size, and set against HSE06's band edges", "program": "VASP 6.6.1 for the supercells' structures, with our DFT code for their energies, our DFT code for the band edges and the permittivity, and pydefect 0.10.1 for the correction", "known_error": "Twenty-four acceptors' levels were 0.26 eV from measured ones on average, and mostly too deep; formation energies were 0.5 eV off for Schottky and Frenkel pairs, nearly all in halides, and a like calculation of neutral oxygen vacancies was 0.8 eV off. All those tests but the oxygen vacancies' had VASP's energies for the supercells, and not our DFT code's. The cells weren't relaxed again in our DFT code, which would usually change the energies only slightly. A capture's relaxation and emission peak are more sensitive to that."}, "notes": ["Charges from +3 to −1 were calculated, in a supercell of 120 atoms whose images lie 11.7 Å apart. There, at one mean-value k-point, away from Γ, VASP relaxed 22 defect structures with PBEsol, and then, with r²SCAN, the best at each charge that the defect held. A relaxation stops, often at its first step in the second functional, once it is predicted to gain under 4 meV more in the first or 8 meV in the second, and that gain is counted. One that runs out of steps may have up to 50 meV left. The size correction (after Kumagai and Oba) uses a static permittivity of 8.2 to 10.4 by axis. Of three sites it is on the one that is lowest at a charge of −1, by 1.06 and 1.16 eV in PBEsol. Its other charges were started only there, and on another site its levels may differ. Of the 18 sites that O has, only three were calculated.", "The remaining notes are on the crystal's structure and ground state.", "The gap in r²SCAN is typically 20 to 30% too narrow, by our tests."], "caution": "Some of these results are doubtful; see the notes after them.", "structure": {"cell": {"a": 8.664, "b": 9.956, "c": 11.178, "alpha": 73.93, "beta": 89.95, "gamma": 77.87}, "sites": [["Sr", "2i", 0.0681, 0.1484, 0.1562], ["Sr", "2i", 0.1011, 0.1488, 0.5155], ["Sr", "2i", 0.2483, 0.4979, 0.0105], ["Sr", "2i", 0.2486, 0.5023, 0.5087], ["Sr", "2i", 0.4153, 0.8501, 0.3371], ["Sr", "2i", 0.4237, 0.8425, 0.9858], ["Ge", "2i", 0.0032, 0.4952, 0.7507], ["Ge", "2i", 0.1056, 0.7909, 0.2165], ["Ge", "2i", 0.2406, 0.2034, 0.861], ["Ge", "2i", 0.2546, 0.7949, 0.7108], ["Ge", "2i", 0.4, 0.2037, 0.359], ["Ge", "2i", 0.4972, 0.5068, 0.7487], ["O", "2i", 0.0037, 0.5866, 0.86], ["O", "2i", 0.0426, 0.4141, 0.4035], ["O", "2i", 0.0774, 0.8963, 0.635], ["O", "2i", 0.0903, 0.1094, 0.8434], ["O", "2i", 0.1234, 0.6265, 0.178], ["O", "2i", 0.1308, 0.7631, 0.3757], ["O", "2i", 0.1849, 0.3684, 0.7403], ["O", "2i", 0.2308, 0.8965, 0.1409], ["O", "2i", 0.2436, 0.76, 0.8708], ["O", "2i", 0.2507, 0.2393, 0.0035], ["O", "2i", 0.2732, 0.1024, 0.3294], ["O", "2i", 0.3148, 0.6288, 0.6745], ["O", "2i", 0.3675, 0.2398, 0.5009], ["O", "2i", 0.3836, 0.3672, 0.2382], ["O", "2i", 0.4015, 0.8937, 0.6467], ["O", "2i", 0.42, 0.0971, 0.8444], ["O", "2i", 0.4539, 0.5865, 0.3588], ["O", "2i", 0.4949, 0.4154, 0.903]], "relaxed_in": "r²SCAN", "starting_structure": "a measured one from the Crystallography Open Database"}, "values": {"host_band_gap_eV": 5.25, "stable_charges": null, "transition_levels": [{"charges": "+3/+1", "above_valence_band_eV": null, "below_conduction_band_eV": null}, {"charges": "+1/0", "above_valence_band_eV": null, "below_conduction_band_eV": null}, {"charges": "0/-1", "above_valence_band_eV": 2.36, "below_conduction_band_eV": 2.88}], "formation_energy_with_fermi_level_at_valence_band_top_eV": {"+3": null, "+2": 0.4, "+1": null, "0": 2.79, "-1": 5.15}, "formation_energy_with_fermi_level_in_mid_gap_eV": 2.53, "growth_for_these_energies": {"favours_the_defect": "most", "chemical_potentials_from_elements_at_0_K_eV": {"N": -1.03, "O": -3.0}, "in_equilibrium_with": ["elemental Ge", "N₂ gas at 1000 K and 1 bar", "solid Sr₂GeO₄ from the Materials Project"]}, "unpaired_electrons": {"+3": null, "+1": null, "0": 1, "-1": 0}, "capture_of_a_carrier": {"charge_before": 0, "captures": "electron", "zero_phonon_line_eV": 2.88, "relaxation_energy_eV": 1.15, "mean_phonon_energy_meV": 60, "huang_rhys_factor": 19.2, "classical_barrier_to_nonradiative_capture_eV": 0.65, "emission_peak_if_radiative_eV": 1.73, "emission_width_at_300_K_eV": 0.68}}, "ground_state": {"method": "r²SCAN", "program": "our DFT code", "energy_above_hull_meV_per_atom": 0, "magnetic_order": "none"}, "notes_on_the_results": {"notes": ["Aligned by the mean electrostatic potential, HSE06's valence-band top lies 0.80 eV below r²SCAN's, and its conduction-band bottom 0.31 eV above r²SCAN's, whose gap is 4.14 eV with the supercell's settings. Unless it is said below, a deep level stays put while those edges move, so its depth changes by that edge's shift.", "The formation energies and levels are from single points in our DFT code with r²SCAN, at the same k-point, on the structures that VASP relaxed: the perfect cell's and the defect's at charges of +3, +2, +1, 0 and −1. The elements' energies are our DFT code's too, as the chemical potentials are. The structures, the spins, the orbitals that decide which states count and the relaxation that follows a capture are VASP's. So are r²SCAN's own gap and band edges above, and the energy by which the perfect crystal traps a carrier, which therefore compares only roughly with the energies here.", "At a charge of −1, it has 2 Ge at 1.78 to 1.81 Å and 1 Sr at 2.53 Å, where O had 2 Ge at 1.78 to 1.82 Å and 1 Sr at 2.64 Å. At a charge of 0, with one unpaired electron and 77% of the atoms' spin on one N, it has 2 Ge at 1.86 to 1.89 Å and 1 Sr at 2.65 Å, where O had 2 Ge at 1.78 to 1.82 Å and 1 Sr at 2.64 Å. At a charge of +1, it has 1 O at 1.48 Å and 2 Ge at 1.90 to 1.94 Å, where O had 2 Ge at 1.78 to 1.82 Å and 1 Sr at 2.64 Å (of which 1 Sr is now 2.85 Å away), and lies 0.6 Å off the site, and one O atom has moved 1.4 Å towards the defect's site. At a charge of +3, with two unpaired electrons and 84% of the atoms' spin on one N and one O, it has 1 O at 1.24 Å, where O had 2 Ge at 1.78 to 1.82 Å and 1 Sr at 2.64 Å (of which 1 Sr is now 2.84 Å away and 2 Ge are now 1.99 to 2.75 Å away), and lies 0.5 Å off the site, and one O atom has moved 1.9 Å towards the defect's site.", "At a charge of 0 the defect can capture an electron from the conduction-band bottom, which frees 2.88 eV. The atoms then move, by 2.7 amu^½ Å in mass-weighted distance, and give 1.15 eV to phonons, so the emission peaks at 1.73 eV. Of that relaxation, 0.37 eV is the correction for the cell's size, mostly for the ions' polarisation beyond it. The motion and its forces are only those within the cell. By the forces that set off that motion, the phonons' mean energy is 60 meV, and so the Huang–Rhys factor is 19. That makes the band 0.62 eV wide at half its height in the cold, and 0.68 eV at 300 K. The two states' parabolas cross 0.65 eV up, which is the classical barrier to capture without light. Any error in HSE06's gap passes into these energies. Stiff modes rule the phonons' mean energy, so the Huang–Rhys factor is a lower bound. The electron is taken from its band's edge, though by this method it first traps itself in this crystal, by 0.40 eV, which would lower the zero-phonon line by as much. In our tests in GaN, this method's emission peaks were 0.15 to 0.9 eV too low.", "N₂ and O₂ are taken as no richer than at 1000 K and 1 bar, and all else is at 0 K. With the Fermi level near enough to the valence-band top, or less than 0.09 eV below the conduction-band bottom, its energy is below zero, so it would form until it had pushed the Fermi level back.", "By this method, the last hole at a charge of +3 is bound hardly more deeply, if at all, than one that traps itself in the perfect crystal, which gains 0.95 eV with its self-interaction avoided. So it may belong or pass to the host, and that charge may not be stable. Each charge's spin was chosen at a k-point that splits degenerate levels, and in PBEsol unless another came close there, so a higher one may be the true one. Only the nearest neighbours are listed, so longer bonds may be left out. HSE06 often makes so wide a gap too narrow, by a few tenths of an eV or, in the widest, by over 2 eV, so levels may lie further from one edge or both than is given, and one just inside the true gap may be missed. The edges' error also passes into the formation energies of charged states, and of those with a shallow or localised carrier.", "With two or more holes, this defect may have a lower structure than the search found, since the atoms around it can then bond or move in more ways than were tried. So the values that this is likeliest to change aren't given, and the others are for the structures that were found."]}, "run_times": {"this_property": ["Our DFT code, r²SCAN single point (60 atoms, 12 k-points): 23 s on 4 vCPUs (Intel Xeon 6975P-C).", "Our DFT code, HSE06 single point with band energies (60 atoms, 8 k-points, bands at 1 k-point): 7.6 min on 32 vCPUs (Intel Xeon).", "Our DFT code, r²SCAN single point with band energies (60 atoms, 24 k-points, bands at 4 k-points): 90 s on 4 vCPUs (Intel Xeon 6975P-C).", "Our DFT code, r²SCAN DFPT Γ-point phonons, permittivity and Born charges with their ground state (60 atoms, 12 k-points, further k-points of its own for the field's response): 6.8 min on 16 vCPUs (AMD EPYC).", "pydefect, finite-size charge corrections, 25 runs: 2 to 4 s each on 4 vCPUs, summing to 62 s.", "Our DFT code, r²SCAN single point, 6 runs (120 atoms, 1 k-point): from 75 s (charged cell) to 3.4 min on 4 vCPUs (Intel Xeon), summing to 14 min.", "Its runs, timed or not, include those on the perfect crystal, and any on an element, but not those behind its hull of competing phases."]}}